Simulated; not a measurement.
{"formula": "CsNa2SbCl6", "space_group": "R3", "property": "orbital make-up of the electronic states", "method": {"name": "r²SCAN+rVV10, with Löwdin's projections of the states", "program": "our DFT code", "known_error": "In our tests on 61 crystals, our DFT code and VASP agreed within 0.05 eV on a centre and 1 point on a share nine times in ten, but another choice of orbitals often changes a share by 10 to 60% of itself, and typically moves a centre by 0.1 eV, or by 0.3 for an early metal's d and 0.7 for a metal's p."}, "notes": ["Our DFT code projects the states on free atoms' orbitals, made orthogonal by Löwdin's method, and our own script averages over energy, so counts and shares are approximate.", "A shell's centre is the mean energy of the middle 80% of its filled states, over all its element's atoms, and its marks are the means around their 10% and 90% points. Its count includes its share of the bonds, so a formally empty shell has one too.", "Energies are from the valence-band top, and states are counted down to −17 eV. A shell may have gaps between its marks, so its centre is a mean and needn't be a level. Weight in a distant band can pull a mark far out, and the centre too.", "The shares of the highest filled and the lowest empty state are means over any states that are degenerate with them. Those within 0.3 eV can differ, since a flatter band nearby can outweigh that state.", "The rest of the states lies in shells that aren't named, such as most elements' outer s, or in no orbital, as between the atoms. Most metals' empty p shells aren't projected on, so their neighbours' counts and shares take in part of that weight.", "The empty d shell of Cs isn't projected on, so the other atoms' shares take in part of that weight.", "These states are calculated without spin–orbit coupling, which would split Cs 5p and Sb 5p.", "The remaining notes are on the crystal's structure and ground state.", "The gap of a halide in r²SCAN+rVV10 is typically 25 to 35% too narrow, by our tests.", "With spin–orbit coupling a gap in r²SCAN+rVV10 is usually too narrow, so it needn't be nearer the real one than the gap without."], "values": {"filled_shells": {"Cs 5p": {"electrons_per_atom": 6.0, "centre_eV": -6.63, "lower_mark_eV": -6.7, "upper_mark_eV": -6.3}, "Sb 5s": {"electrons_per_atom": 1.9, "centre_eV": -6.9, "lower_mark_eV": -11.2, "upper_mark_eV": 0.0}, "Sb 5p": {"electrons_per_atom": 1.9, "centre_eV": null, "lower_mark_eV": null, "upper_mark_eV": -3.0}, "Cl 3p": {"electrons_per_atom": 5.6, "centre_eV": -1.86, "lower_mark_eV": -3.5, "upper_mark_eV": -0.9}}, "shares_within_0.3_eV_of_the_valence_band_top_percent": {"Cl 3p": 77, "Sb 5s": 20, "Sb 5p": 1, "the rest": 2}, "shares_within_0.3_eV_of_the_conduction_band_bottom_percent": {"Sb 5p": 62, "Cl 3p": 26, "the rest": 13}, "shares_of_the_highest_filled_state_percent": {"Cl 3p": 78, "Sb 5s": 19, "Sb 5p": 1, "the rest": 2}, "shares_of_the_lowest_empty_state_percent": {"Sb 5p": 58, "Cl 3p": 23, "the rest": 19}}, "structure": {"cell": {"a": 7.203, "c": 19.194}, "sites": [["Cs", "3a", 0, 0, 0], ["Na", "3a", 0, 0, 0.216], ["Na", "3a", 0, 0, 0.7435], ["Sb", "3a", 0, 0, 0.5476], ["Cl", "9b", -0.0078, 0.3301, 0.1452], ["Cl", "9b", 0.1326, 0.7784, 0.3022]], "relaxed_in": "r²SCAN+rVV10", "starting_structure": "a calculated one from the Alexandria database"}, "ground_state": {"method": "r²SCAN+rVV10", "program": "our DFT code", "energy_above_hull_meV_per_atom": 55, "magnetic_order": "none"}, "notes_on_the_results": {"notes": ["Part of Sb 5p lies far down, among the s bands, which pull its lower mark down to −14.2 eV, and can pull its centre too, which comes out at −4.68 eV, so neither is given as a value.", "The highest energy at which Cs 5p holds most of the states is −6.54 eV, and the next band begins 2.65 eV above that."]}, "run_times": {"this_property": ["Our DFT code, r²SCAN+rVV10 single point with density of states (10 atoms, 5×5×5 k-mesh, 10×10×10 k-mesh for the density of states): 18 s on 16 vCPUs (AMD EPYC)."]}}